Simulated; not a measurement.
{"formula": "CaCo2Mn4O12", "space_group": "C2", "property": "magnetic ground state among collinear orders", "method": {"name": "r²SCAN+U+rVV10 (U = 2.3 eV on Co and 1.7 eV on Mn)", "program": "dft", "known_error": "On oxides and halides with a U in our tests, it told rightly whether a magnet has a net moment or is an antiferromagnet in 158 of 184, missed measured ordered moments by 0.3 μB on average, and gave an order to 10 of 11 that really have none. Its competing phases and elements may have used any of our builds. Put on one zero, their energies agreed within 0.13 meV per atom in nine of ten, but about one magnetic run in fifty ended in another state."}, "notes": ["The moments are spins alone, and a site's is that within a sphere whose radius is about 0.4 of its atom's shortest bond.", "A label such as Mn1 counts that element's sites, in the structure's order.", "In our tests on oxides, the gap in r²SCAN with a U missed measured ones by 0.5 eV on average, and was about as often too wide as too narrow."], "caution": "Some of these results are doubtful; see the notes after them.", "values": {"magnetic_order": "ferromagnetic", "kind_of_order_is_decided_in_this_method": false, "net_moment_μB_per_formula_unit": 12.0, "magnetisation_T": 0.68, "site_moments_μB": {"Co": 0.05, "Mn1": 2.62, "Mn2": 2.62, "O2": -0.05}, "list_of_orders": [{"order": "parallel spins", "energy_meV_per_magnetic_atom": 0}, {"order": "spins opposed in none of the Mn1–Mn2 pairs at 2.82 Å, none of the Mn1–Mn1 pairs at 4.65 Å and all at 5.55 Å", "energy_meV_per_magnetic_atom": 0.0}, {"order": "spins opposed in none of the Mn1–Mn2 pairs at 2.82 Å, all of the Mn1–Mn1 pairs at 4.65 Å and none at 5.55 Å", "energy_meV_per_magnetic_atom": 0.6}, {"order": "spins opposed in all of the Mn1–Mn2 pairs at 2.82 Å, none of the Mn1–Mn1 pairs at 4.65 Å and all at 5.55 Å", "energy_meV_per_magnetic_atom": 7.0}]}, "structure": {"cell": {"a": 8.488, "b": 4.894, "c": 10.087, "beta": 98.64}, "sites": [["Ca", "2a", 0, -0.0064, 0], ["Co", "4c", 0.2101, 0.1558, 0.2733], ["Mn", "4c", 0.0435, 0.6535, 0.2781], ["Mn", "4c", 0.1239, 0.1556, 0.722], ["O", "4c", 0.0235, 0.3198, 0.1728], ["O", "4c", 0.0599, 0.9887, 0.3695], ["O", "4c", 0.1065, 0.4888, 0.63], ["O", "4c", 0.1382, 0.8256, 0.8278], ["O", "4c", 0.1898, 0.8208, 0.1728], ["O", "4c", 0.2268, 0.4889, 0.37]], "relaxed_in": "r²SCAN+U+rVV10 (U = 2.3 eV on Co and 1.7 eV on Mn)", "starting_structure": "a calculated one from the Alexandria database"}, "ground_state": {"method": "r²SCAN+U+rVV10", "program": "dft", "energy_above_hull_meV_per_atom": 58}, "notes_on_the_results": {"notes": ["By their coarse meshes of k-points, the list's energies can be several meV off.", "The magnetic order is undecided, since the lowest states are too close to rank with confidence. One of them has opposed spins and no net moment, and the values are for another.", "This is the lowest state found from 33 collinear starts. The list's distances and energies, per Mn, are from rougher runs with fewer k-points, on the structure relaxed from parallel spins. With the full k-points, and relaxed only where that promised a gain, the best other state lies within 0.1 meV per Mn of it. In the rougher runs, an opposed order at +0.6 meV per Mn has a gap in r²SCAN+U+rVV10 that is 0.28 eV wider than parallel spins'. The list leaves out further states, from +0.6 up.", "A run that starts from free atoms' orbitals, with high parallel spins, ends instead in another insulating state. That lies 123 meV per atom above the lowest state that a search of the orbitals finds, with both on a starting guess that a learned potential had relaxed and DFT hadn't."]}}